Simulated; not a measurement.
{"material": "amorphous Zr₅₄W₂₈Al₁₈", "nominal_atomic_percent": {"Al": 18.0, "W": 28.0, "Zr": 54.0}, "how_its_cells_were_made": "The learned potential PET-MAD-S 1.6 cooled 6 melts of about 100 atoms (starting temperature 2700 to 3000 K) at 30 to 33 K/ps, with its pressure corrected to DFT's, to 45% of their starting temperature, and then to 300 K in a few ps. VASP, in r²SCAN at one k-point, without spin, then relaxed each glass's atoms and volume at 0 K. So fast a quench leaves more disorder than a real glass has, and the composition may really crystallise or unmix.", "cell": "Number 2 of 6. One cell's values scatter about the glass's.", "atoms_in_the_cell": {"Al": 18, "W": 28, "Zr": 54}, "structure": {"method": "A learned potential's quench, relaxed in r²SCAN by VASP.", "cubic_cell_side_angstrom": 12.576, "positions_angstrom": {"Al": [[3.73, 8.54, 0.96], [7.25, 7.06, 11.14], [0.42, 5.23, 2.25], [4.73, 1.07, 11.99], [3.71, 7.77, 7.85], [10.43, 0.09, 8.13], [7.57, 9.17, 5.6], [1.48, 8.23, 9.52], [8.08, 0.94, 2.02], [2.88, 2.8, 1.85], [4.02, 3.26, 8.81], [5.08, 12.55, 7.96], [9.2, 8.15, 0.31], [7.17, 4.95, 6.97], [8.32, 2.1, 7.91], [1.23, 6.5, 7.38], [9.1, 5.44, 12.35], [8.32, 2.87, 12.37]], "W": [[2.82, 5.73, 9.55], [3.97, 11.1, 12.53], [11.57, 8.17, 8.03], [2.06, 11.06, 1.93], [4.77, 6.45, 12.14], [2.35, 0.88, 3.78], [6.85, 1.79, 4.18], [4.16, 10.25, 3.08], [0.68, 3.96, 6.69], [10.13, 8.19, 5.51], [10.78, 3.69, 11.06], [0.49, 0.98, 7.88], [5.79, 7.18, 6.27], [0.06, 11.98, 3.75], [9.35, 1.63, 10.25], [10.34, 1.35, 0.35], [1.49, 9.14, 6.8], [8.57, 3.19, 5.56], [6.46, 4.63, 11.9], [4.28, 2.67, 4.17], [1.73, 9.96, 4.34], [9.86, 7.18, 10.09], [8.35, 8.69, 2.91], [7.81, 12.23, 9.12], [2.81, 2.1, 6.54], [5.51, 11.57, 10.42], [0.25, 1.66, 5.39], [10.83, 3.86, 1.13]], "Zr": [[4.84, 0.28, 2.13], [1.98, 6.58, 12.01], [9.45, 10.01, 8.01], [11.0, 2.88, 7.82], [4.74, 0.0, 5.14], [6.33, 9.55, 0.73], [8.04, 7.4, 8.04], [3.69, 5.54, 2.0], [1.39, 7.97, 2.23], [8.55, 4.56, 9.59], [3.7, 4.94, 6.64], [4.51, 9.81, 5.92], [3.7, 3.77, 11.57], [5.54, 5.69, 9.24], [12.22, 1.07, 10.59], [10.31, 6.58, 2.62], [1.59, 9.98, 11.88], [1.27, 3.37, 9.33], [6.94, 11.12, 3.45], [7.42, 12.55, 12.11], [9.71, 10.69, 4.33], [11.7, 6.51, 0.06], [4.5, 8.54, 10.63], [2.14, 11.93, 6.5], [5.79, 3.02, 1.46], [11.24, 4.09, 4.54], [0.09, 2.04, 2.46], [5.62, 7.92, 3.47], [10.54, 5.78, 7.05], [6.38, 2.16, 10.08], [12.3, 5.87, 9.76], [3.22, 10.54, 9.06], [8.27, 6.36, 4.74], [7.07, 6.29, 1.6], [11.85, 10.72, 6.1], [7.66, 12.37, 6.28], [2.94, 0.85, 9.73], [11.48, 8.95, 11.14], [10.06, 1.14, 4.17], [1.87, 4.09, 4.31], [0.68, 3.59, 12.43], [0.13, 10.77, 8.98], [2.13, 0.67, 0.22], [12.1, 11.79, 0.81], [10.2, 11.61, 10.91], [7.95, 9.7, 10.69], [3.06, 7.37, 4.94], [11.56, 9.3, 2.47], [5.91, 4.8, 4.28], [9.27, 10.92, 1.28], [8.6, 3.67, 2.74], [5.75, 2.51, 6.75], [6.2, 9.86, 8.17], [0.04, 7.32, 4.91]]}}, "density": {"method": "The volume that VASP's r²SCAN gave after the learned potential's quench.", "known_error": "Against 31 measured amorphous metals it was 3% high on average, and its root-mean-square error in a change was 9%.", "g_per_cm3": 8.82}, "resistivity": {"method": "Calculated by the Kubo–Greenwood formula, in r²SCAN without spin, by our plane-wave PAW DFT code, at 500 eV on a shifted 3×3×3 mesh. The formula's delta function is broadened to a half-width of 0.1 eV at 1/e of its height. The conductivity is averaged over the axes. The structure is VASP's relaxed one, with no thermal motion, so the temperature enters only by the Fermi function. Spin–orbit coupling, localisation beyond the cell, and a real sample's impurities, voids and surfaces are left out.", "known_error": "It narrowly missed our bar on 93 measured amorphous metals with under 40% of Mn, Fe and Co. It was about 10% low on average, and the root-mean-square error of the logarithm was 26% (32% among films), against 53% for one constant. By a split made afterwards, the 71 that are based on transition metals give 21% against 28%, with 83% of clearly different pairs in the right order, where our bar is 85%. All ten that measure over 300 µΩ cm came out at 0.4 to 0.7 of that. Only one of the 93 held nitrogen, and none was a boride or phosphide of an early transition metal.", "at_300_k_microohm_cm": 156.0, "at_other_broadenings_microohm_cm": {"0.05 eV": 157.0, "0.2 eV": 159.0, "0.4 eV": 155.0}, "notes_on_the_results": {"cautions": ["Among the checked alloys that were calculated at 100 to 200 µΩ cm, one constant did as well as this method (22%), so a small difference from another such alloy may not be real."]}}, "density_of_states": {"method": "Our sums over the same levels, in r²SCAN without spin, by our plane-wave PAW DFT code, each broadened by exp(−x²/s²) with s = 0.15 eV, and counting both spins.", "known_error": "It wasn't checked against measurements. A measured Sommerfeld coefficient is larger than the bare one, by the electrons' coupling to vibrations and spins.", "at_the_fermi_level_per_ev_and_atom": 0.86}, "run_times": ["r²SCAN ground state and Kubo–Greenwood sums in our DFT code (100 atoms): 278 s on 16 vCPUs (AMD EPYC)."]}